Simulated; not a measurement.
{"formula": "Sr2TeSe5", "space_group": "P2_12_12", "property": "spin–orbit splittings at the band edges", "method": {"name": "r²SCAN with spin–orbit coupling", "program": "dft", "known_error": "In our tests on 11 semiconductors with no atom heavier than tellurium, r²SCAN's split-off energies were typically 5% under the measured ones (in Carrier and Wei, arXiv:cond-mat/0403409), while its gaps are usually too narrow, and its spin splittings have had only one test against measurement (Sakano et al., arXiv:1205.3005)."}, "notes": ["The bands, and so the gap, were made self-consistent with spin–orbit coupling, with no atom moved.", "Coordinates of k are in the reciprocal axes of the conventional cell."], "caution": "Some of these results are doubtful; see the notes after them.", "values": {"r²SCAN_gap_without_the_coupling_eV": 0.12, "r²SCAN_gap_with_the_coupling_eV": 0.08, "valence_top_at": "near k = (0.29, 0.04, 0.5)", "conduction_bottom_at": "near k = (0.17, 0, 0)", "valence_spin_splitting_meV": 5, "conduction_spin_splitting_meV": 23, "conduction_spin_splitting_coefficient_α_eV_Å": 0.19}, "structure": {"cell": {"a": 12.695, "b": 16.472, "c": 4.144}, "sites": [["Sr", "4c", 0.1293, 0.1796, 0.4956], ["Sr", "4c", 0.2443, 0.9302, 0.4941], ["Te", "4c", 0.0538, 0.6232, 0.9918], ["Se", "2a", 0, 0, 0.3474], ["Se", "2b", 0, 0.5, 0.5427], ["Se", "4c", 0.0513, 0.8872, 0.0075], ["Se", "4c", 0.1022, 0.7292, 0.5403], ["Se", "4c", 0.1534, 0.3169, 0.9985], ["Se", "4c", 0.2446, 0.0698, 0.991]], "relaxed_in": "r²SCAN+rVV10", "starting_structure": "a guess, made by putting other elements into another crystal's structure, and relaxing or resizing it with learned potentials"}, "ground_state": {"method": "r²SCAN+rVV10", "program": "dft", "energy_above_hull_meV_per_atom": 0, "magnetic_order": "none"}, "notes_on_the_results": {"notes": ["r²SCAN's gap with the coupling, 0.08 eV, is well under HSE06's with spin–orbit coupling, 0.29, which can make the spin splittings many times too large.", "Without the coupling, neither edge is a threefold level that lies clear of the other bands, so no split-off energy is given.", "Spins at the valence edge: the band's two branches lie 5.5 meV apart. The edge lies 0.104 Å⁻¹ from the zone-boundary point k = (0.5, 0, 0.5), where time reversal makes them meet, and 131 meV higher than the band there. That is more than the splitting, so the edge has been moved by something else, and no linear coefficient describes it.", "Spins at the conduction edge: the band's two branches lie 23 meV apart. The edge lies 0.083 Å⁻¹ from Γ, where time reversal makes them meet, and 6.6 meV lower than the band there. Near Γ they part by 2αk, with a linear coefficient α of 0.19 eV Å along [1 0 0], 0.07 along [0 1 0], and next to nothing at right angles to both. The spins point towards the point or away from it, in a radial pattern. Their component along any one axis makes up at most 90% of their squared length, with each direction of k weighted by its splitting squared. Rashba's pattern makes up 0% of the spins' squared length, with the same weights.", "The remaining notes are on the crystal's structure and ground state.", "The ground state's band edges weren't searched for again with spin–orbit coupling, so its gap with that may be too wide.", "In r²SCAN+rVV10, a gap as narrow as this crystal's is often half the real one, or less."]}, "run_times": {"this_property": ["r²SCAN single point (32 atoms, 12 k-points): 25 s on 4 vCPUs (AMD EPYC).", "r²SCAN single point (32 atoms, 60 k-points): 36 s on 16 vCPUs (AMD EPYC).", "r²SCAN single point with band energies, 3 runs (32 atoms, 28 k-points): from 34 s (bands at 10 k-points) to 74 s (bands at 71 k-points) on 16 vCPUs (AMD EPYC), summing to 2.4 min.", "r²SCAN+SOC single point with band energies (32 atoms, 20 k-points, with a search for the band edges over many further k-points): 9.9 min on 16 vCPUs (AMD EPYC).", "Together these used 3.5 vCPU-hours."]}}